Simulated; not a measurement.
{"formula": "Ag2Zn3", "space_group": "Immm", "property": "optical response and colour of a metal", "method": {"name": "r²SCAN", "program": "dft", "known_error": "In our tests on 21 metals, its reflectance near 633 nm missed the measured one by 4 percentage points in the median, but by 19 to 28 in copper, TiN and AuAl₂, and in an earlier test by 38 in VN."}, "notes": ["The spectrum is that of independent particles, without local fields or spin–orbit coupling. The free electrons' damping isn't calculated, but taken as 0.1 eV. The transitions between bands are smeared by 0.1 eV, and their lifetimes, which would smooth peaks and dips, are left out.", "A reflectance is a flat surface's at normal incidence, and the colour is that of its mirror reflection in daylight. They and ε are means over polarisations. The film is free-standing and has that mean ε, and the sunlight is AM1.5G. The sphere is far smaller than the wavelength, and a value for a range is a mean over photon energy.", "r²SCAN puts the filled d bands of Ag too high, so any transitions from them begin too low, in a true metal by some tenths of an eV.", "The lowest plasmon is taken as the first energy at which ε₁ rises through zero with an ε₂ under 2, or under 5 if that zero is sharp. The strongest peak of energy loss can lie far higher. Over 8 eV ε₁ often grazes zero, so the plasmon can be many eV wide, and another zero could have counted. Its energy hasn't been tested against measurement."], "values": {"unscreened_plasma_energy_of_free_electrons_eV": 8.95, "least_unscreened_plasma_energy_over_polarisations_eV": 8.07, "polarisation_of_plasmon_and_onset": "along b", "lowest_plasmon_eV": 9.08, "interband_onset_eV": null, "reflectance_percent": {"450 nm": 76, "550 nm": 80, "633 nm": 83, "650 nm": 83}, "permittivity_at_633_nm": {"ε1": -22, "ε2": 13}, "interband_ε2": {"0.5 eV": 93, "0.75 eV": 49, "1 eV": 32, "1.25 eV": 15, "1.5 eV": 9.4, "2 eV": 12, "3 eV": 6.8, "5 eV": 2.8}, "plasmonic_quality_−ε1/ε2_at_633_nm": 1.7, "colour_CIELAB": {"L*": 92, "a*": 1, "b*": 3, "C*": 3}, "sunlight_absorbed_by_an_opaque_piece_percent": 15, "daylight_through_a_10_nm_film_percent": 25, "width_of_hyperbolic_range_eV": 0.0, "absorption_of_a_small_sphere_in_water_um2_per_um3": {"400 to 700 nm": 10, "700 to 1350 nm": 1.6}, "mean_interband_ε2_from_800_to_2500_nm": 35}, "structure": {"cell": {"a": 2.965, "b": 3.651, "c": 14.251}, "sites": [["Ag", "4i", 0, 0, 0.1926], ["Zn", "2a", 0, 0, 0], ["Zn", "4i", 0, 0, 0.4037]], "relaxed_in": "r²SCAN", "starting_structure": "a calculated one from the Alexandria database"}, "ground_state": {"method": "r²SCAN", "program": "dft", "energy_above_hull_meV_per_atom": 46, "magnetic_order": "none"}, "notes_on_the_results": {"notes": ["The free electrons' plasma energy is 8.95 eV (9.1 along a, 9.6 along b and 8.1 along c). The plasmon is given for light polarised along b, where the crystal conducts best. With the transitions between bands, the lowest plasmon lies at 9.08 eV, where that polarisation's ε₁ rises through zero and ε₂, with the free electrons' part, is 1.6.", "For light polarised along b, the ε₂ of the transitions between bands is already over 1 at 0.3 eV, the lowest energy that is looked at, so no onset is given. A clear window, in which it stays under 1 just above the plasmon, is looked for only where the plasmon lies under 5 eV.", "At 633 nm, by axis, ε is −29 + 6.0i along a, −23 + 9.2i along b and −14 + 23i along c. Depending on the polarisation, it reflects 93% along a, 86% along b and 69% along c, a contrast of 24 points.", "The absorption of a small sphere of it in water has no strong, clear peak between 0.5 and 5 eV, but rises to 189 μm² per μm³ by 5 eV. The sphere's plasmon needs ε₁ near −3.5 and a small ε₂.", "The remaining notes are on the crystal's structure and ground state.", "Another structure of this formula, one from Alexandria in space group C2/m, lies 14 meV per atom below the crystal."]}, "run_times": {"this_property": ["r²SCAN single point with independent-particle optics (5 atoms, 972 k-points, 486-point k-mesh for the optics, 62 bands, k·p interpolation between the k-points): 56 s on 4 vCPUs (Intel Xeon)."]}}